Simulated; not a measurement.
{"formula": "FeAsSe", "space_group": "P2/m", "property": "band gap", "method": {"name": "HSE06, without phonons or spin–orbit coupling", "program": "dft", "known_error": "In our tests HSE06 left no gap in two magnets that are measured to have one of about 1 eV or more."}, "notes": ["The calculation keeps the crystal's symmetry, so it could miss a gap that needs orbitals or charges to order, or atoms to pair.", "The remaining notes are on the crystal's structure and ground state.", "r²SCAN can give a metal moments that are too large, or that the real one lacks, and can choose the wrong order."], "caution": "Some of these results are doubtful; see the notes after them.", "structure": {"cell": {"a": 4.998, "b": 3.307, "c": 5.877, "beta": 91.3}, "sites": [["Fe", "1a", 0, 0, 0], ["Fe", "1h", 0.5, 0.5, 0.5], ["As", "2m", 0.1908, 0, 0.6323], ["Se", "2n", 0.2974, 0.5, 0.1394]], "relaxed_in": "r²SCAN", "starting_structure": "a calculated one from the Open Quantum Materials Database"}, "values": {"band_gap_eV": 0.0}, "measured": ["Measured on FeAsSe (arsenopyrite type, P21/c): band gap 0.6 eV (ceramic, thermal gap, from data at 600-900 K, resistivity versus temperature).", "Measured on FeAsSe (P21/c): band gap 0.6 eV (Arrhenius slope of resistivity)."], "ground_state": {"method": "r²SCAN", "program": "dft", "energy_above_hull_meV_per_atom": 91, "band_gap_eV": 0.0, "magnetic_order": "ferrimagnetic", "kind_of_order_is_decided_in_this_method": false}, "notes_on_the_results": {"notes": ["Neither spin has a gap at the Fermi level in HSE06.", "The moments change markedly in HSE06: one on Fe is 2.02 μB, against 1.07 μB in r²SCAN.", "The remaining notes are on the crystal's structure and ground state.", "Another structure of this formula, one from the Materials Project in space group P2_1/c, lies 10 meV per atom below the crystal."]}, "run_times": {"this_property": ["HSE06 single point with band energies, 2 runs (6 atoms, 160 k-points, bands at 11 k-points, spin-polarised): 90 s to 2.6 min each on 16 vCPUs (Intel Xeon).", "PBEsol+U single point, 6 runs (6 atoms, 45 k-points, spin-polarised): 3 to 10 s each on 4 vCPUs (AMD EPYC), summing to 32 s.", "PBEsol+U search for the lowest filling of the orbitals (6 atoms, 45 k-points, spin-polarised, light settings): 14 s on 4 vCPUs (AMD EPYC).", "Together these used 69 vCPU-minutes."]}}